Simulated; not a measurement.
{"formula": "LaBi5O9", "space_group": "Cm", "property": "relaxed structure and formation energy", "method": {"name": "r²SCAN+rVV10", "program": "dft", "known_error": "On layered crystals in our tests, it missed measured formation enthalpies by 0.08 eV per atom and volumes by 1.9% on average. Its competing phases and elements may have used any of our builds. Put on one zero, their energies agreed within 0.13 meV per atom in nine of ten, but about one magnetic run in fifty ended in another state."}, "notes": ["The values with spin–orbit coupling rest on a further run, with no atom moved. All the others leave it out. In our tests on four compounds of Pb, formation energies lay 0.12 eV per atom below measured enthalpies on average without the coupling, and 0.03 below with it.", "The hull is built from a list of measured and predicted phases of these elements, in the same method. Most of those were relaxed by a learned potential and then loosely by DFT, which in a few left the potential's cell as it was.", "Without spin–orbit coupling, which lowers free atoms of Tl, Pb, Bi and Po, the cohesive energy is too high.", "A label such as Bi1 counts that element's sites, in the structure's order.", "The formation energy is relative to double hcp La, rhombohedral Bi and O₂ molecules.", "Our list of phases has no other structure of this formula, so none was compared.", "The gap in r²SCAN+rVV10 is typically 20 to 30% too narrow, by our tests."], "caution": "Some of these results are doubtful; see the notes after them.", "values": {"formation_energy_eV_per_atom": -1.696, "energy_above_hull_meV_per_atom": 73, "cohesive_energy_eV_per_atom": 4.54, "band_gap_eV": 1.49, "gap_is_direct": true, "least_direct_gap_eV": 1.49, "density_g_per_cm3": 8.89, "volume_Å3_per_atom": 16.53, "magnetic_order": "none", "formation_energy_with_spin_orbit_eV_per_atom": -1.553, "band_gap_with_spin_orbit_eV": 1.43, "least_direct_gap_with_spin_orbit_eV": 1.43, "dimensions_of_bonding": 2, "is_polar": true, "nearest_neighbours_Å": {"Bi–O": 2.05, "La–O": 2.47}, "neighbours": {"La": "8 O at 2.47 to 2.64 Å [LaO₈ cube]", "Bi1": "5 O (4 at 2.05 to 2.34 and 1 at 2.94 Å)", "Bi2": "5 O (4 at 2.15 to 2.25 and 1 at 2.61 Å)", "Bi3": "7 O at 2.22 to 2.58 Å", "Bi4": "6 O (4 at 2.09 to 2.36 and 2 at 2.91 Å)", "Bi5": "6 O at 2.17 to 2.55 Å", "O1": "3 Bi (1 at 2.05 and 2 at 2.58 Å) and 1 La at 2.48 Å", "O2": "3 Bi (1 at 2.34 and 2 at 2.36 Å) and 1 La at 2.64 Å", "O3": "6 Bi (1 at 2.25, 2 at 2.55 and 3 at 2.91 to 2.94 Å)", "O4": "4 Bi (1 at 2.22, 2 at 2.39 and 1 at 2.61 Å)", "O5 and O6": "2 Bi (1 at 2.09 to 2.15 and 1 at 2.45 to 2.55 Å) and 2 La at 2.47 to 2.49 Å", "O7": "3 Bi (1 at 2.24 and 2 at 2.26 Å)", "O8": "3 Bi (2 at 2.24 and 1 at 2.28 Å) and 1 La at 2.63 Å", "O9": "3 Bi (1 at 2.17 and 2 at 2.40 Å) and 1 La at 2.47 Å"}, "shortest_distances_of_other_pairs_Å": {"Bi–Bi": 3.68, "La–Bi": 3.74, "La–La": 3.96}, "lowest_mixture_of_other_formulas": [{"formula": "Bi2O3", "space_group": "P2_1/c", "share_of_atoms": 0.556, "formation_energy_eV_per_atom": -1.346, "structure_is_from": "the Materials Project"}, {"formula": "La3Bi5O12", "space_group": "I-43m", "share_of_atoms": 0.444, "formation_energy_eV_per_atom": -2.297, "structure_is_by_analogy": true}], "energy_above_that_mixture_meV_per_atom": 73}, "structure": {"cell": {"a": 18.473, "b": 3.961, "c": 6.846, "beta": 98.03}, "sites": [["La", "2a", 0, 0, 0], ["Bi", "2a", 0.1599, 0, 0.4016], ["Bi", "2a", 0.3272, 0, 0.0728], ["Bi", "2a", 0.4803, 0, 0.4946], ["Bi", "2a", 0.6643, 0, 0.8846], ["Bi", "2a", 0.8245, 0, 0.6166], ["O", "2a", 0.0476, 0, 0.3578], ["O", "2a", 0.1445, 0, 0.057], ["O", "2a", 0.2649, 0, 0.7663], ["O", "2a", 0.3588, 0, 0.4563], ["O", "2a", 0.4444, 0, 0.1355], ["O", "2a", 0.5501, 0, 0.8433], ["O", "2a", 0.6513, 0, 0.5548], ["O", "2a", 0.8562, 0, 0.9504], ["O", "2a", 0.9434, 0, 0.651]], "relaxed_in": "r²SCAN+rVV10", "before_relaxation": {"source": "a calculated one from the Materials Project", "space_group": "Cm", "cell": {"a": 18.785, "b": 3.966, "c": 6.998, "beta": 98.62}, "sites": [["La", "2a", 0, 0, 0], ["Bi", "2a", 0.1568, 0, 0.4021], ["Bi", "2a", 0.3296, 0, 0.0872], ["Bi", "2a", 0.4891, 0, 0.5077], ["Bi", "2a", 0.6662, 0, 0.8747], ["Bi", "2a", 0.823, 0, 0.6151], ["O", "2a", 0.0417, 0, 0.3798], ["O", "2a", 0.1321, 0, 0.0791], ["O", "2a", 0.2372, 0, 0.7988], ["O", "2a", 0.3379, 0, 0.4488], ["O", "2a", 0.4472, 0, 0.129], ["O", "2a", 0.5457, 0, 0.8213], ["O", "2a", 0.6425, 0, 0.5489], ["O", "2a", 0.8497, 0, 0.9503], ["O", "2a", 0.9384, 0, 0.6533]]}}, "notes_on_the_results": {"notes": ["DFT reaches this structure both by itself and after a learned potential has taken the relaxation's first steps. Its relaxation looked for no distortion of lower symmetry, except any that an order of spins or orbitals brings. A separate calculation of its harmonic phonons, in the same method, gave an imaginary mode. That may mean that the crystal would distort at 0 K. These values are for the structure as given.", "The crystal's relaxation moved far from the starting structure.", "Through its 8 O, La shares edges with 2 La and 10 Bi. Through its 5 to 7 O, each Bi shares edges with 1 to 4 La and 2 to 7 Bi, and corners with 3 to 9 Bi.", "The strongest bonds, judged by their lengths, form layers, and the shortest contact between those is Bi–O at 2.91 Å.", "No moments survive from a start with parallel spins.", "The band gap is direct, at the zone-boundary point k = (0.5, 0.5, −0.5). The valence bands are as high at a point near k = (0.53, 0.49, 0.27), to within 0.01 eV. Here k is in the reciprocal axes of the conventional cell."]}, "run_times": {"relaxation_and_ground_state": ["The learned potential PET-MAD, first guess at the structure, which DFT may not use (15 atoms): 23 s on 4 vCPUs (AMD EPYC).", "r²SCAN+rVV10 single point, 3 runs (15 atoms): from 8 s (30 k-points) to 21 s (36 k-points, spin-polarised) on 4 vCPUs (AMD EPYC), summing to 46 s.", "r²SCAN+rVV10 relaxation, 3 runs (15 atoms): from 18 s (25 k-points, 10 steps) to 40 s (160 k-points, 2 steps) on 4 vCPUs, summing to 96 s.", "r²SCAN+rVV10 single point with band energies, 2 runs (15 atoms, 36 k-points): 13 s (bands at 30 k-points) and 50 s (bands at 99 k-points) on 4 vCPUs.", "r²SCAN+rVV10 single point with band energies (15 atoms, 36 k-points, bands at 40 k-points): 7 s on 16 vCPUs (AMD EPYC).", "r²SCAN+rVV10+SOC single point with band energies (15 atoms, 30 k-points, bands at 12 k-points): 4 s on one H100 GPU.", "Together these used 17 vCPU-minutes and 4 s of an H100."]}}